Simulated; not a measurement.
{"formula": "BiCoRhO6", "space_group": "P312", "property": "magnetic ordering temperature, exchange couplings and magnons", "method": {"name": "r²SCAN linear response, with a classical Monte Carlo", "program": "The DFT code and UppASD 6.0.2"}, "notes": ["These values belong to the calculated collinear order, which may well not be the real one, and another order would have others.", "The spins are turned slightly, with all the electrons free to relax, and the energy is mapped on E = −Σ J e·e over pairs of unit vectors, so a positive J favours parallel spins.", "The response leaves out the U with which the crystal was relaxed.", "The Curie–Weiss temperature is much rougher than an ordering temperature, and can have the wrong sign where couplings compete.", "A coupling's neighbours are the number of such pairs that an atom of its first site has, on average.", "The values leave out spin–orbit coupling.", "The remaining notes are on the crystal's structure and ground state.", "The magnetic orders were compared without spin–orbit coupling, which is strong on Rh, and can change which is lowest.", "r²SCAN+U can choose the wrong magnetic order, or give one to a crystal that really has none."], "caution": "Some of these results are doubtful; see the notes after them.", "values": {"curie_temperature_K": 165, "mean_field_temperature_K": 220, "curie_weiss_temperature_K": 220, "model_keeps_the_order": true, "magnon_bandwidth_meV": 130, "mean_spins_with_what_they_induce_μB": {"Rh": 1.49}, "chief_couplings": [{"pair": "Rh–Rh", "distance_Å": 4.63, "neighbours": 2, "J_meV": 8.3}, {"pair": "Rh–Rh", "distance_Å": 5.03, "neighbours": 6, "J_meV": 6.7}, {"pair": "Rh–Rh", "distance_Å": 6.84, "neighbours": 6, "J_meV": 0.6}, {"pair": "Rh–Rh", "distance_Å": 6.84, "neighbours": 6, "J_meV": 0.2}, {"pair": "Rh–Rh", "distance_Å": 8.71, "neighbours": 6, "J_meV": -0.5}, {"pair": "Rh–Rh", "distance_Å": 9.27, "neighbours": 2, "J_meV": -2.3}, {"pair": "Rh–Rh", "distance_Å": 9.87, "neighbours": 12, "J_meV": -0.15}]}, "structure": {"cell": {"a": 5.031, "c": 4.634}, "sites": [["Bi", "1a", 0, 0, 0], ["Co", "1d", "1/3", "2/3", 0.5], ["Rh", "1f", "2/3", "1/3", 0.5], ["O", "6l", 0.0086, 0.372, 0.2732]], "relaxed_in": "r²SCAN+U (U = 2.3 eV on Co)", "starting_structure": "a calculated one from the Alexandria database"}, "ground_state": {"method": "r²SCAN+U", "program": "dft", "energy_above_hull_meV_per_atom": 67, "magnetic_order": "ferromagnetic"}, "notes_on_the_results": {"notes": ["An oxide or a halide without a gap is often a false metal, whose couplings can be far from the real crystal's.", "In this calculation it is a metal. The moments on Co (0.21 μB) and O (0.11 μB) count as induced, and not as spins. Induced moments are by Hirshfeld's partitioning.", "All of one atom's couplings add up to: Rh +56.9 meV. The model fades them out between 12 and 24 Å, and each sum is of the faded ones, though the chief couplings are given whole.", "In the model this order is stable against every small turn, so no spiral, canting or other order lies lower.", "The magnons are from linear spin-wave theory without anisotropy, and the stiffness D of ħω = Dq² is 347 meV Å², the geometric mean of three principal values that run from 300 to 370. That is an exchange stiffness A of 2.0 pJ/m. But the long waves depend too much on distant couplings for that to be given as a value. The higher magnons would be broadened by the electrons' spin flips.", "The response is on a k-mesh of 1,100 points, with a smearing of 0.1 eV.", "A metal's distant couplings converge slowly. In our test on 142 metals of up to 16 atoms, by the force theorem, a k-mesh 1.5 times as fine, with the couplings faded out by 36 Å, changed the mean-field temperature by a median 1%. It changed those stiffnesses and magnon speeds that we would give as values by a median 3%, and one in ten by over 14%, and it reversed the order's stability against small turns in 9 of the metals.", "The remaining notes are on the crystal's structure and ground state.", "The crystal comes out as a metal with its U, which suits insulators: a U favours moments, and an order of charges or orbitals that would open a gap can be missed."]}, "run_times": {"this_property": ["r²SCAN single point (9 atoms, 150 k-points, spin-polarised, light settings): 18 s on 4 vCPUs (AMD EPYC).", "r²SCAN single point with exchange couplings (9 atoms, 1,100 k-points, spin-polarised): 12 min on 8 vCPUs (Intel Xeon).", "UppASD, classical Heisenberg Monte Carlo temperature scan with the model's ground state and spin waves (1 spin and 299 couplings per cell, supercells of some thousands of spins): 4.0 min on 2 vCPUs (Intel Xeon).", "Together these used 1.8 vCPU-hours."]}}